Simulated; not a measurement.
{"material": "amorphous SiO₂/largely crystalline HfO₂ with an oxide layer of 50% Ca and 50% Sr", "family": "dipole layers between amorphous silica and largely crystalline hafnia", "design": {"dopant": "Sr", "codopant": "Ca", "share": 50}, "added_cations_1e14_per_cm2": {"Ca": 3.63, "Sr": 3.63}, "method": "Learned potentials made this structure. NEP89 quenched the two films, and PET-MAD relaxed them, and then, with every mass set to 25 u, melted the middle of the stack at 5000 K, held it at 3200 K for 4.5 ps, cooled it to 1400 K in 9 ps and then to 100 K, and relaxed it. r²SCAN at 500 eV (PAW, Γ point, dipole correction) then relaxed it for up to 12 steps, towards 0.12 eV/Å. Atoms tagged 0 stayed where the potentials put them, and those tagged 2 moved as one body. The undoped stacks' and crystalline oxides' values were calculated beforehand in the DFT code, with the same PAW files. A threshold shift is the vacuum step of a blank, which is the same stack with a layer of HfO₂, less this stack's.", "check_against_measurements": "This method missed its check: for six elements, differences between mean shifts were 0.32 V off, where 0.25 was allowed and predicting no change gives 0.44. That supports a large change's direction, and not its size. The other quantities are unchecked. No measured shift was compared for Ca. Measured with Sr alone, in other stacks: the most negative of five caps of unknown dose (Kirsch et al., Applied Physics Letters, 2008), whose shifts were 0.25 to 0.6 V in size (Sivasubramani et al., VLSI Symposium 2007).", "limits": "There is no silicon channel, gate metal or fixed charge, and the layer was put at the interface by hand. The potentials have no explicit long-range electrostatics. PET-MAD's energies favour large dipoles more than r²SCAN's do, so it probably exaggerates differences between layers. The slab's free faces can set its gap. The melt's height is fixed by an assumed volume for each oxide, which the added thickness mostly repeats.", "note": "This is one small glass. Its step scatters from glass to glass by 0.6 to 1.2 V, depending on the layer, so only the mean of many is a prediction. A state's shares are as the DFT code divides it among the atoms, and another division would give other shares.", "zero_of_the_shifts": "The blank only adds HfO₂ to HfO₂, which should shift nothing, yet its vacuum step lies 0.26 ± 0.05 V from that of the stack with no layer, for an unknown cause. So the zero of these shifts is unsure by about that much, and those from the blank were mostly more negative than the measured ones.", "threshold_shift_of_all_cells_V": {"mean": -1.178, "standard_error": 0.075, "cells": 127, "mean_from_the_stack_with_no_layer": -0.917}, "r2SCAN": {"vacuum_step_hafnia_less_silica_eV": 0.244, "slab_gap_eV": 3.532, "highest_filled_state_shares": {"O": 0.95, "Si": 0.0, "Hf": 0.04, "Sr": 0.01, "Ca": 0.01}, "lowest_empty_state_shares": {"O": 0.68, "Si": 0.25, "Hf": 0.0, "Sr": 0.03, "Ca": 0.04}, "threshold_shift_V": -1.64, "largest_force_left_eV_per_angstrom": 0.068, "dopants": {"Ca": {"effective_coordination_number": 4.48, "oxygen_bond_angstrom": 2.305, "share_of_its_oxygens_on_Si": 0.5, "share_of_its_oxygens_on_Hf": 0.61}, "Sr": {"effective_coordination_number": 4.65, "oxygen_bond_angstrom": 2.502, "share_of_its_oxygens_on_Si": 0.35, "share_of_its_oxygens_on_Hf": 0.75}}, "Si_O_Si_bridges": 44, "oxygens_on_one_Si": 8, "O_O_bonds": 0}, "structure_from_the_learned_potentials": {"cell_angstrom": [10.5, 10.5, 29.0], "elements": "O O Si O Si O O O O O Si Si O O O O O O O Si O O Si O O O O O Si O O O O Si O Si O Si O O Si O O O Si O O O Si O Si Si Si Si Si O O O O O O O O O Si Si Si Si O Si O Si O O O Hf O O O O O O O Hf Hf O O O O O Hf Hf O O O O O O Hf Hf O O Hf O Hf O O Hf Hf O Hf Hf O O Hf O Hf O O Hf O O O O O O Hf O Hf O O Hf O O O Hf O Hf Hf O O Hf Hf O Sr O O O O Sr Ca O O Ca O Sr Sr O Ca Ca", "tags": "1110110010000111110001001100101010111010100110110100000000110000011111112122121211122221112122111121111112211221122212222121222211221112112221121111111111111111", "positions_angstrom": [[2.08, 3.023, 12.358], [10.005, 4.258, 9.035], [2.22, 0.478, 9.506], [2.556, 7.418, 8.755], [2.913, 1.88, 13.254], [7.113, 1.82, 13.288], [2.048, 0.667, 7.928], [3.734, 3.728, 5.995], [1.338, 9.627, 9.938], [0.396, 8.59, 7.711], [4.088, 7.032, 8.405], [5.14, 9.681, 6.876], [4.251, 5.845, 7.317], [4.375, 2.436, 13.591], [6.129, 7.56, 12.279], [10.413, 0.959, 13.394], [0.303, 7.179, 9.962], [6.67, 4.315, 14.451], [7.866, 5.01, 7.606], [4.957, 4.532, 6.679], [5.914, 10.472, 8.077], [8.32, 0.004, 9.299], [1.022, 4.642, 8.568], [4.654, 8.32, 7.615], [6.82, 1.411, 10.773], [6.417, 8.942, 10.247], [7.579, 8.41, 7.906], [7.849, 2.363, 8.345], [0.648, 0.765, 14.83], [9.134, 9.117, 5.834], [2.097, 1.634, 14.643], [1.551, 3.405, 7.656], [7.444, 4.305, 9.992], [1.189, 8.236, 9.059], [7.746, 9.799, 12.343], [9.95, 6.814, 11.326], [8.491, 7.533, 11.088], [7.139, 3.821, 8.425], [4.395, 5.807, 12.396], [9.204, 5.132, 5.463], [2.513, 3.193, 10.73], [6.347, 9.361, 5.8], [3.873, 10.435, 6.203], [1.888, 4.548, 9.955], [7.272, 8.446, 11.543], [7.524, 7.031, 5.719], [4.07, 3.123, 10.617], [1.716, 1.854, 10.149], [2.306, 0.413, 6.345], [3.703, 0.051, 10.066], [7.704, 5.474, 6.057], [7.001, 9.549, 8.901], [0.225, 5.644, 5.85], [2.143, 3.384, 6.115], [7.676, 8.526, 6.281], [5.615, 3.677, 7.896], [6.231, 4.824, 5.65], [2.024, 1.841, 5.611], [4.769, 6.777, 9.883], [9.124, 2.486, 10.681], [0.423, 7.21, 5.394], [0.58, 5.734, 7.444], [1.295, 9.807, 5.679], [1.266, 4.502, 5.286], [0.193, 8.676, 6.119], [4.676, 7.087, 11.511], [9.071, 4.104, 10.286], [8.081, 1.541, 9.752], [9.551, 5.148, 11.434], [6.79, 0.668, 12.248], [5.316, 0.006, 12.314], [3.954, 10.075, 11.602], [9.154, 6.849, 21.88], [1.769, 2.731, 18.221], [7.405, 9.602, 23.653], [5.657, 8.313, 23.274], [5.832, 0.511, 18.206], [2.159, 4.329, 21.69], [3.89, 10.338, 20.014], [3.908, 1.919, 23.712], [9.456, 2.576, 18.637], [10.47, 1.555, 16.054], [3.912, 5.583, 20.017], [9.161, 3.071, 23.278], [0.406, 0.485, 22.179], [5.662, 4.321, 21.693], [0.41, 1.919, 23.707], [5.508, 8.048, 18.207], [0.366, 0.344, 20.005], [8.905, 8.063, 17.845], [9.155, 8.314, 23.272], [9.136, 9.316, 19.547], [3.902, 9.604, 23.648], [7.406, 7.162, 23.7], [9.738, 4.69, 15.087], [2.421, 5.242, 17.867], [4.557, 2.587, 16.338], [7.38, 5.561, 20.059], [7.406, 5.73, 22.173], [7.57, 1.499, 17.992], [7.518, 0.283, 20.051], [8.778, 5.352, 17.896], [5.804, 9.598, 19.569], [1.929, 10.495, 17.898], [2.014, 9.39, 19.557], [3.904, 7.164, 23.699], [3.906, 4.359, 23.645], [2.321, 4.17, 19.529], [0.399, 1.29, 18.046], [0.402, 9.605, 23.644], [3.905, 5.732, 22.173], [7.283, 6.908, 18.3], [7.115, 0.774, 15.965], [7.41, 1.917, 23.714], [3.907, 0.485, 22.186], [0.408, 4.36, 23.641], [4.02, 6.58, 17.822], [5.66, 9.572, 21.695], [2.157, 6.852, 21.876], [5.661, 3.068, 23.28], [2.159, 1.6, 21.891], [9.097, 0.107, 17.913], [5.656, 6.846, 21.883], [0.328, 8.254, 19.75], [2.154, 9.575, 21.69], [9.159, 4.324, 21.69], [2.159, 3.071, 23.276], [5.66, 1.596, 21.898], [6.129, 2.369, 15.232], [4.032, 3.009, 19.568], [9.157, 1.6, 21.894], [7.408, 0.483, 22.186], [0.378, 5.043, 19.91], [7.277, 6.777, 16.051], [7.406, 8.244, 19.866], [2.155, 8.316, 23.269], [2.681, 7.895, 18.469], [5.596, 4.215, 19.617], [0.406, 5.734, 22.168], [7.411, 4.358, 23.648], [9.15, 9.575, 21.693], [8.966, 4.218, 19.562], [8.072, 4.896, 15.965], [0.407, 7.164, 23.695], [2.681, 3.963, 15.859], [0.143, 7.354, 12.612], [2.82, 0.362, 12.505], [0.67, 9.667, 15.004], [7.147, 3.002, 19.422], [0.469, 6.736, 17.914], [3.773, 1.354, 18.051], [3.9, 6.258, 15.902], [7.396, 3.134, 16.695], [5.503, 3.763, 12.091], [5.749, 5.389, 17.997], [9.537, 3.118, 13.357], [8.65, 9.387, 15.813], [3.727, 8.453, 11.729], [5.543, 6.356, 14.513], [0.822, 9.413, 12.74]]}, "structure_after_r2SCAN": {"cell_angstrom": [10.5, 10.5, 29.0], "elements": "O O Si O Si O O O O O Si Si O O O O O O O Si O O Si O O O O O Si O O O O Si O Si O Si O O Si O O O Si O O O Si O Si Si Si Si Si O O O O O O O O O Si Si Si Si O Si O Si O O O Hf O O O O O O O Hf Hf O O O O O Hf Hf O O O O O O Hf Hf O O Hf O Hf O O Hf Hf O Hf Hf O O Hf O Hf O O Hf O O O O O O Hf O Hf O O Hf O O O Hf O Hf Hf O O Hf Hf O Sr O O O O Sr Ca O O Ca O Sr Sr O Ca Ca", "tags": "1110110010000111110001001100101010111010100110110100000000110000011111112122121211122221112122111121111112211221122212222121222211221112112221121111111111111111", "positions_angstrom": [[2.037, 3.06, 12.314], [10.017, 4.22, 9.044], [2.186, 0.502, 9.51], [2.556, 7.418, 8.755], [2.777, 1.884, 13.226], [6.97, 1.904, 13.207], [2.048, 0.667, 7.928], [3.734, 3.728, 5.995], [1.326, 9.635, 9.921], [0.396, 8.59, 7.711], [4.088, 7.032, 8.405], [5.14, 9.681, 6.876], [4.251, 5.845, 7.317], [4.276, 2.374, 13.477], [6.047, 7.55, 12.242], [10.349, 1.04, 13.212], [0.265, 7.197, 9.945], [6.385, 4.473, 14.242], [7.866, 5.01, 7.606], [4.957, 4.532, 6.679], [5.914, 10.472, 8.077], [8.328, -0.002, 9.285], [1.022, 4.642, 8.568], [4.654, 8.32, 7.615], [6.764, 1.353, 10.71], [6.425, 8.938, 10.24], [7.579, 8.41, 7.906], [7.849, 2.363, 8.345], [0.43, 0.884, 14.722], [9.134, 9.117, 5.834], [1.949, 1.648, 14.608], [1.551, 3.405, 7.656], [7.445, 4.31, 9.98], [1.189, 8.236, 9.059], [7.637, 9.819, 12.398], [9.951, 6.818, 11.338], [8.489, 7.57, 11.187], [7.139, 3.821, 8.425], [4.221, 5.844, 12.317], [9.204, 5.132, 5.463], [2.489, 3.219, 10.707], [6.347, 9.361, 5.8], [3.873, 10.435, 6.203], [1.89, 4.592, 9.94], [7.222, 8.45, 11.574], [7.524, 7.031, 5.719], [4.042, 3.146, 10.552], [1.676, 1.89, 10.116], [2.306, 0.413, 6.345], [3.674, 0.101, 10.054], [7.704, 5.474, 6.057], [7.001, 9.549, 8.901], [0.225, 5.644, 5.85], [2.143, 3.384, 6.115], [7.676, 8.526, 6.281], [5.615, 3.677, 7.896], [6.231, 4.824, 5.65], [2.024, 1.841, 5.611], [4.79, 6.773, 9.852], [9.077, 2.476, 10.691], [0.423, 7.21, 5.394], [0.58, 5.734, 7.444], [1.295, 9.807, 5.679], [1.266, 4.502, 5.286], [0.193, 8.676, 6.119], [4.601, 7.111, 11.463], [9.073, 4.091, 10.3], [8.063, 1.53, 9.751], [9.532, 5.167, 11.419], [6.685, 0.699, 12.22], [5.233, -0.002, 12.299], [3.869, 10.096, 11.586], [8.656, 7.148, 21.68], [1.271, 3.07, 17.997], [6.906, 9.9, 23.453], [5.159, 8.611, 23.073], [5.322, 0.834, 18.032], [1.66, 4.628, 21.49], [3.395, 10.645, 19.808], [3.41, 2.218, 23.512], [8.987, 2.873, 18.473], [10.143, 1.835, 15.769], [3.419, 5.9, 19.802], [8.662, 3.369, 23.078], [-0.092, 0.784, 21.979], [5.164, 4.619, 21.493], [-0.088, 2.218, 23.506], [5.026, 8.354, 18.004], [-0.116, 0.662, 19.787], [8.4, 8.37, 17.656], [8.657, 8.612, 23.072], [8.65, 9.621, 19.353], [3.403, 9.902, 23.447], [6.907, 7.46, 23.5], [9.452, 4.899, 15.037], [1.918, 5.574, 17.678], [4.125, 3.011, 16.15], [6.883, 5.868, 19.856], [6.908, 6.029, 21.973], [7.104, 1.775, 17.877], [7.04, 0.591, 19.827], [8.317, 5.659, 17.729], [5.299, 9.9, 19.365], [1.458, 10.826, 17.691], [1.532, 9.718, 19.355], [3.405, 7.462, 23.499], [3.408, 4.657, 23.445], [1.827, 4.494, 19.334], [-0.077, 1.601, 17.854], [-0.097, 9.903, 23.444], [3.406, 6.031, 21.973], [6.795, 7.204, 18.132], [6.652, 1.016, 15.849], [6.912, 2.216, 23.514], [3.408, 0.784, 21.985], [-0.09, 4.658, 23.441], [3.523, 6.896, 17.629], [5.162, 9.87, 21.495], [1.658, 7.15, 21.675], [5.162, 3.366, 23.08], [1.661, 1.898, 21.691], [8.653, 0.416, 17.693], [5.158, 7.144, 21.683], [-0.156, 8.576, 19.542], [1.655, 9.874, 21.489], [8.66, 4.623, 21.49], [1.661, 3.37, 23.076], [5.161, 1.895, 21.698], [5.714, 2.614, 15.121], [3.535, 3.333, 19.355], [8.658, 1.898, 21.694], [6.909, 0.781, 21.986], [-0.112, 5.354, 19.714], [6.897, 7.007, 15.82], [6.916, 8.55, 19.677], [1.657, 8.614, 23.069], [2.202, 8.232, 18.26], [5.102, 4.53, 19.419], [-0.093, 6.033, 21.968], [6.912, 4.656, 23.448], [8.652, 9.873, 21.493], [8.48, 4.515, 19.388], [7.73, 5.146, 15.812], [-0.092, 7.462, 23.495], [2.067, 4.295, 15.706], [0.203, 7.323, 12.602], [2.711, 0.357, 12.477], [0.339, 9.804, 14.999], [6.656, 3.321, 19.232], [-0.014, 7.065, 17.719], [3.292, 1.697, 17.825], [3.396, 6.559, 15.714], [7.028, 3.399, 16.539], [5.423, 3.852, 12.055], [5.263, 5.704, 17.786], [9.165, 3.076, 13.532], [8.182, 9.644, 15.636], [3.664, 8.473, 11.649], [5.138, 6.48, 14.451], [0.735, 9.409, 12.802]]}, "run_times": ["melt and quench of 2 cells with the learned potential PET-MAD, 64 runs (160 atoms): 1,929 to 5,325 s each on 4 vCPUs (AMD EPYC, Intel Xeon).", "r²SCAN relaxation, 127 runs (160 atoms): 106 to 887 s each on 16 vCPUs (AMD EPYC, Intel Xeon).", "HSE06 single point, 4 runs (160 atoms): 398 to 723 s each on 16 vCPUs (AMD EPYC, Intel Xeon)."]}